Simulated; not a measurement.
{"formula": "La3YO6", "space_group": "Ia-3", "property": "point defect", "of": {"defect": "interstitial O"}, "method": {"name": "r²SCAN supercell at one k-point, searched from several starting structures in PBEsol, corrected for its size, and set against HSE06's band edges, with the energies of the states that are stable or nearly so from a larger supercell of 160 atoms", "program": "VASP 6.6.1, with our DFT code for the band edges and the permittivity, and pydefect 0.10.1 for the correction", "known_error": "This sort of defect wasn't checked systematically, but donors' levels deeper than 0.1 eV were 0.4 eV from measured ones on average, and anion vacancies' 0.6 eV; formation energies were 0.5 eV off for Schottky and Frenkel pairs, nearly all in halides, and a like calculation of neutral oxygen vacancies was 0.8 eV off; those tests had no larger supercell."}, "notes": ["The remaining notes are on the crystal's structure and ground state.", "The gap in r²SCAN is typically 20 to 30% too narrow, by our tests."], "structure": {"cell": {"a": 11.192}, "sites": [["La", "24d", 0.2815, 0, 0.25], ["Y", "8a", 0, 0, 0], ["O", "48e", 0.0954, 0.1343, 0.6266]], "relaxed_in": "r²SCAN", "starting_structure": "an ordered model of a disordered alloy, made by putting other elements into a structure from the Materials Project or the Crystallography Open Database and relaxing it with the learned potential PET-OMat"}, "values": {"host_band_gap_eV": 4.52, "stable_charges": [0, -2], "further_charges_may_be_stable": true, "transition_levels": [{"charges": "0/-2", "above_valence_band_eV": 1.44, "below_conduction_band_eV": 3.08}], "formation_energy_with_fermi_level_at_valence_band_top_eV": {"0": 1.55, "-1": 3.28, "-2": 4.43}, "formation_energy_with_fermi_level_in_mid_gap_eV": -0.09, "growth_for_these_energies": {"favours_the_defect": "most", "chemical_potentials_from_elements_at_0_K_eV": {"O": -1.1}, "in_equilibrium_with": ["the phases into which the crystal would decompose, in its place", "O₂ gas at 1000 K and 1 bar"]}, "opposite_growth": {"chemical_potentials_from_elements_at_0_K_eV": {"O": -6.14}, "in_equilibrium_with": ["the phases into which the crystal would decompose, in its place", "elemental La", "solid La₂O₃ from the Materials Project"], "adds_to_formation_energy_eV": 5.04}}, "ground_state": {"method": "r²SCAN", "program": "our DFT code", "energy_above_hull_meV_per_atom": 23, "magnetic_order": "none"}, "notes_on_the_results": {"notes": ["Charges from 0 to −2 were calculated, in a supercell of 80 atoms whose images lie 11.2 Å apart. There, at one mean-value k-point, away from Γ, VASP relaxed 16 defect structures with PBEsol, and then, with r²SCAN, the best at each charge that the defect held. A relaxation stops, often at its first step in the second functional, once it is predicted to gain under 4 meV more in the first or 8 meV in the second, and that gain is counted. One that runs out of steps may have up to 50 meV left. The size correction (after Kumagai and Oba) uses a static permittivity of 16.4.", "Aligned by the mean electrostatic potential, HSE06's valence-band top lies 0.69 eV below r²SCAN's, and its conduction-band bottom 0.33 eV above r²SCAN's, whose gap is 3.50 eV with the supercell's settings. Unless it is said below, a deep level stays put while those edges move, so its depth changes by that edge's shift.", "With r²SCAN, VASP also relaxed the states that are stable or nearly so in a larger supercell, of 160 atoms whose images lie 15.8 Å apart, and corrected them likewise. That changed their energies by −0.02 eV at 0, −0.06 eV at −1 and −0.10 eV at −2. The results include those changes, while the structures, the relaxation that follows a capture and any other state's energy are the first cell's. Counting from the valence-band top, the first cell alone gave (0/−2) at 1.48 eV.", "The level (0/−2) takes more than one electron at once (negative U), and there the charge −1 lies 0.29 eV higher.", "At a charge of −2, it has 1 Y at 2.26 Å and 3 La at 2.37 Å. At a charge of 0, it has 1 O at 1.50 Å.", "These energies put the crystal 23 meV per atom above its competing phases of other formulas, which is within the functional's error, so it is taken as level with them, which narrows the chemical potentials' range or fixes them. From its element at 0 K, whatever else that would form, it costs 1.10 eV less.", "At a charge of 0 the defect can capture an electron from the conduction-band bottom, which frees 2.79 eV. Its luminescence isn't settled, since with the atoms held the charge of −1 didn't stay on the defect, so these numbers are only for information. The atoms then rearrange, by 9.1 amu^½ Å in mass-weighted distance, and give 3.00 eV to phonons, which is more than that, so it gives off no light. Of that relaxation, 0.19 eV is the correction for the cell's size, mostly for the ions' polarisation beyond it. The motion and its forces are only those within the cell. An atom moves by 1.5 Å or more, so that distance is too long if a like site lies nearer. By the forces that set off that motion, the phonons' mean energy is 5 meV, and so the Huang–Rhys factor is 573. The two states' parabolas cross 0.00 eV up, which is the classical barrier to capture without light. Any error in HSE06's gap passes into these energies. This capture is at the level (0/−1), 1.73 eV above the valence-band top and 2.79 eV below the conduction-band bottom. That isn't among the levels above, since the state at a charge of −1 misses being stable by 0.29 eV where it comes nearest. In that state, with one unpaired electron and 57% of the atoms' spin on one O, it has 1 Y at 2.34 Å, 3 La at 2.43 to 2.54 Å and 6 O at 2.66 to 2.83 Å.", "At a charge of 0 at least one starting structure didn't settle, or rearranged the whole cell, and is left out. Much of the conduction-band bottom lies on La, whose 4f levels r²SCAN misplaces, so the defect's levels are less sure than usual. No run was made at a positive charge, since the search stops where PBEsol shows no level of the defect's own for more holes, so such a state isn't ruled out.", "O₂ is taken as no richer than at 1000 K and 1 bar, and all else is at 0 K. With the Fermi level less than 2.31 eV below the conduction-band bottom its energy is below zero, so it would form until it had pushed the Fermi level back.", "Each charge's spin was chosen at a k-point that splits degenerate levels, and in PBEsol unless another came close there, so a higher one may be the true one. Only its likeliest places were calculated, so a lower one may have been missed. Only the nearest neighbours are listed, so longer bonds may be left out. HSE06 often makes so wide a gap too narrow, by a few tenths of an eV or, in the widest, by over 2 eV, so levels may lie further from one edge or both than is given, and one just inside the true gap may be missed. The edges' error also passes into the formation energies of charged states, and of those with a shallow or localised carrier.", "The remaining notes are on the crystal's structure and ground state.", "Another structure of this formula, one built by analogy in space group R-3, lies 20 meV per atom below the crystal."]}, "run_times": {"this_property": ["Our DFT code, r²SCAN single point (40 atoms, 3×3×3 k-mesh): 16 s on 4 vCPUs (AMD EPYC).", "Our DFT code, HSE06 single point with band energies (40 atoms, 2×2×2 k-mesh, bands at 1 k-point): 2.9 min on 16 vCPUs (AMD EPYC).", "Our DFT code, r²SCAN single point with band energies (40 atoms, 3×3×3 k-mesh, bands at 4 k-points): 8 s on 16 vCPUs (AMD EPYC).", "Our DFT code, r²SCAN DFPT Γ-point phonons, permittivity and Born charges with their ground state (40 atoms, 3×3×3 k-mesh, further k-points of its own for the field's response): 2.1 min on 16 vCPUs (AMD EPYC).", "pydefect, finite-size charge corrections, 13 runs: 2 to 7 s each on 4 vCPUs, summing to 41 s.", "Its runs, timed or not, include those on the perfect crystal, and any on an element, but not those behind its hull of competing phases."]}}